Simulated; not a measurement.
{"material": "amorphous SiO₂/largely crystalline HfO₂ with an oxide layer of 50% Ba and 50% Mg, at 10.9×10¹⁴ cations/cm²", "family": "thinner and thicker dipole layers between amorphous silica and largely crystalline hafnia", "design": {"dopant": "Ba", "codopant": "Mg", "share": 50, "cations": 12}, "added_cations_1e14_per_cm2": {"Ba": 5.44, "Mg": 5.44}, "method": "Learned potentials made this structure. NEP89 quenched the two films, and PET-MAD relaxed them, and then, with every mass set to 25 u, melted the middle of the stack at 5000 K, held it at 3200 K for 4.5 ps, cooled it to 1400 K in 9 ps and then to 100 K, and relaxed it. r²SCAN at 500 eV (PAW, Γ point, dipole correction) then relaxed it for up to 12 steps, towards 0.12 eV/Å. Atoms tagged 0 stayed where the potentials put them, and those tagged 2 moved as one body. The undoped stacks' and crystalline oxides' values were calculated beforehand in the DFT code, with the same PAW files. A threshold shift is the vacuum step of a blank, which is the same stack with a layer of HfO₂, less this stack's. The blank's layer has as many cations as this one. What HSE06 adds to the blank is taken from a blank with eight. No cell was tested for whether bonds still join the silica to the hafnia.", "check_against_measurements": "At this dose the method failed its check. With La, Al and Y, mean shifts from the blank were 0.37 V off, where predicting no shift gives 0.29, though the three came out in the measured order. From the stack with no layer, which wasn't the check's zero, they were 0.20 V off. The measured values were interpolated or scaled from other doses, and the other elements and quantities are unchecked at this one. No measured shift was compared for Ba. Measured with Mg alone, in other stacks: −0.2 V (Ritzenthaler et al., ICICDT 2015) and −0.5 V (Sato et al., VLSI Symposium 2008), both at unknown doses.", "limits": "There is no silicon channel, gate metal or fixed charge, and the layer was put at the interface by hand. The potentials have no explicit long-range electrostatics. PET-MAD's energies favour large dipoles more than r²SCAN's do, so it probably exaggerates differences between layers. The slab's free faces can set its gap. The melt's height is fixed by an assumed volume for each oxide, which the added thickness mostly repeats.", "note": "This is one small glass. Its step scatters from glass to glass by 0.6 to 1.2 V, depending on the layer, so only the mean of many is a prediction. A state's shares are as the DFT code divides it among the atoms, and another division would give other shares.", "zero_of_the_shifts": "The blank only adds HfO₂ to HfO₂, which should shift nothing, yet its vacuum step lies 0.41 ± 0.05 V from that of the stack with no layer, for an unknown cause. So the zero of these shifts is unsure by about that much, and those from the blank were mostly more negative than the measured ones.", "threshold_shift_of_all_cells_V": {"mean": -1.386, "standard_error": 0.094, "cells": 127, "mean_from_the_stack_with_no_layer": -0.976}, "r2SCAN": {"vacuum_step_hafnia_less_silica_eV": -2.15, "slab_gap_eV": 2.99, "highest_filled_state_shares": {"O": 0.94, "Si": 0.03, "Hf": 0.0, "Ba": 0.03, "Mg": 0.0}, "lowest_empty_state_shares": {"O": 0.47, "Si": 0.02, "Hf": 0.11, "Ba": 0.12, "Mg": 0.29}, "threshold_shift_V": 0.28, "largest_force_left_eV_per_angstrom": 0.081, "dopants": {"Ba": {"effective_coordination_number": 4.95, "oxygen_bond_angstrom": 2.669, "share_of_its_oxygens_on_Si": 0.62, "share_of_its_oxygens_on_Hf": 0.45}, "Mg": {"effective_coordination_number": 3.96, "oxygen_bond_angstrom": 1.995, "share_of_its_oxygens_on_Si": 0.52, "share_of_its_oxygens_on_Hf": 0.57}}, "Si_O_Si_bridges": 39, "oxygens_on_one_Si": 18, "O_O_bonds": 0}, "structure_from_the_learned_potentials": {"cell_angstrom": [10.5, 10.5, 30.0], "elements": "O Si Si O Si Si O O O O O O O O Si Si O Si O O Si O Si O O O O O O O O O Si Si Si Si O Si O O O O O O O O O Si Si Si O O Si O Si Si Si O O Si O Si O O O O O O O O Si O O O O Hf O Hf Hf O O Hf O O Hf O O O O O O O O O Hf O O O O Hf Hf O Hf Hf Hf O O Hf O Hf O O Hf Hf Hf O Hf O Hf Hf O Hf O O O O O O O O O O O O Hf O O Hf O O Hf Hf O O O O Ba Ba Mg O O O O O O Mg O Ba O Ba Mg O Ba O Mg Ba Mg Mg", "tags": "001111010100100111101010100001111000001110011111100001000101111000001001212112212111211222221112121212211222212222211212111111122121111222211212111111111111111111111111", "positions_angstrom": [[3.792, 8.636, 7.675], [7.759, 6.128, 5.942], [8.281, 10.264, 10.664], [3.823, 6.627, 12.002], [10.495, 8.786, 8.983], [1.923, 10.005, 11.113], [2.529, 9.743, 5.746], [4.105, 5.076, 9.853], [0.84, 8.974, 7.55], [9.789, 7.346, 8.989], [9.82, 1.981, 8.078], [0.315, 0.647, 6.058], [1.135, 8.877, 10.214], [5.934, 2.507, 5.652], [5.158, 8.145, 8.417], [7.063, 8.709, 12.881], [9.7, 1.477, 15.041], [3.13, 1.418, 8.995], [7.03, 9.901, 13.978], [5.305, 6.587, 8.034], [10.286, 8.821, 16.051], [7.894, 6.068, 7.553], [3.089, 4.032, 10.663], [7.062, 10.428, 5.606], [6.048, 2.606, 10.131], [6.581, 5.103, 5.494], [7.075, 1.338, 7.804], [5.059, 8.904, 5.369], [7.426, 7.683, 5.533], [4.925, 8.216, 10.014], [5.471, 8.711, 12.423], [6.826, 0.177, 10.004], [5.6, 2.695, 11.734], [0.003, 4.905, 6.081], [1.467, 10.311, 6.831], [2.9, 5.617, 5.875], [6.392, 8.9, 7.674], [5.436, 4.038, 5.96], [4.093, 3.376, 11.745], [3.091, 9.107, 11.916], [8.91, 0.776, 11.74], [0.161, 3.307, 5.928], [8.515, 2.015, 5.755], [6.682, 3.661, 12.412], [9.243, 5.85, 15.69], [10.393, 8.915, 14.432], [2.686, 2.894, 9.515], [10.106, 1.317, 16.623], [6.136, 1.359, 9.09], [7.073, 1.446, 6.186], [10.377, 5.223, 7.68], [4.625, 1.343, 8.384], [3.629, 8.592, 6.04], [8.778, 5.098, 9.867], [6.535, 8.962, 6.035], [9.963, 1.967, 6.458], [4.356, 5.309, 8.299], [5.482, 1.328, 12.517], [9.2, 5.596, 5.36], [5.878, 9.834, 15.247], [2.955, 0.446, 10.287], [4.294, 8.028, 11.513], [9.349, 9.849, 9.469], [1.372, 5.433, 5.407], [4.016, 4.548, 5.288], [2.956, 5.472, 7.501], [5.168, 4.098, 7.575], [2.117, 0.875, 7.905], [8.848, 1.231, 17.699], [3.246, 7.139, 5.468], [9.157, 5.873, 8.533], [7.937, 8.882, 11.526], [4.365, 7.425, 24.712], [3.262, 1.157, 19.255], [0.868, 10.239, 24.667], [4.371, 2.77, 19.246], [4.452, 9.555, 20.904], [0.867, 3.619, 23.177], [4.368, 8.871, 23.19], [9.611, 3.739, 19.041], [6.119, 5.034, 22.695], [2.503, 5.313, 20.524], [4.38, 3.782, 21.065], [5.984, 1.515, 19.401], [4.366, 3.618, 23.179], [6.036, 8.359, 15.858], [0.755, 1.001, 20.23], [6.119, 10.284, 22.705], [0.866, 4.984, 24.652], [7.865, 10.238, 24.666], [7.869, 4.985, 24.652], [2.617, 5.033, 22.696], [7.86, 3.834, 20.993], [7.035, 6.456, 17.66], [2.492, 10.274, 20.488], [7.864, 2.181, 24.708], [7.71, 6.399, 20.532], [7.864, 7.425, 24.71], [0.759, 2.312, 17.202], [6.116, 6.28, 24.282], [8.046, 7.671, 19.043], [4.365, 2.179, 24.71], [0.867, 8.872, 23.192], [7.615, 6.856, 15.506], [7.801, 2.688, 19.106], [2.618, 2.504, 22.895], [9.617, 7.758, 22.9], [7.867, 8.872, 23.191], [9.616, 10.284, 22.71], [6.011, 5.294, 20.707], [6.116, 7.758, 22.899], [2.616, 10.285, 22.708], [9.616, 6.279, 24.282], [9.615, 1.037, 24.291], [2.616, 6.28, 24.282], [6.074, 4.133, 19.087], [9.659, 5.126, 20.564], [0.867, 2.181, 24.706], [9.718, 10.295, 20.616], [6.116, 1.033, 24.289], [0.75, 7.811, 16.87], [0.859, 7.688, 18.925], [2.541, 3.816, 19.116], [2.266, 6.281, 18.657], [0.823, 3.909, 21.057], [4.37, 3.214, 17.257], [8.179, 1.055, 20.378], [9.616, 2.506, 22.896], [4.371, 10.237, 24.664], [6.692, 9.243, 18.796], [4.368, 4.984, 24.652], [7.882, 9.04, 21.072], [2.286, 9.149, 18.865], [0.887, 9.051, 21.095], [6.346, 10.323, 20.512], [9.618, 5.033, 22.694], [6.115, 2.505, 22.896], [7.865, 3.62, 23.177], [2.617, 7.759, 22.9], [4.373, 6.331, 20.413], [5.873, 4.735, 17.012], [2.617, 1.035, 24.29], [8.691, 8.612, 16.524], [0.867, 7.425, 24.711], [7.654, 3.553, 17.221], [7.491, 7.284, 13.468], [2.854, 0.693, 16.722], [6.751, 5.749, 11.242], [9.164, 4.906, 17.367], [6.557, 5.159, 15.232], [0.792, 6.429, 20.698], [0.305, 10.309, 16.642], [4.276, 5.846, 16.809], [4.352, 10.142, 14.778], [6.348, 0.514, 16.224], [0.861, 2.707, 19.271], [9.625, 8.973, 19.082], [10.174, 2.849, 10.208], [9.626, 6.335, 18.759], [4.428, 7.915, 18.066], [2.863, 4.817, 17.469], [1.738, 4.621, 11.253], [7.354, 2.516, 14.63], [1.116, 0.271, 12.217], [7.688, 10.181, 17.326], [1.3, 6.683, 12.615], [4.348, 10.428, 12.908], [10.069, 0.18, 13.444]]}, "structure_after_r2SCAN": {"cell_angstrom": [10.5, 10.5, 30.0], "elements": "O Si Si O Si Si O O O O O O O O Si Si O Si O O Si O Si O O O O O O O O O Si Si Si Si O Si O O O O O O O O O Si Si Si O O Si O Si Si Si O O Si O Si O O O O O O O O Si O O O O Hf O Hf Hf O O Hf O O Hf O O O O O O O O O Hf O O O O Hf Hf O Hf Hf Hf O O Hf O Hf O O Hf Hf Hf O Hf O Hf Hf O Hf O O O O O O O O O O O O Hf O O Hf O O Hf Hf O O O O Ba Ba Mg O O O O O O Mg O Ba O Ba Mg O Ba O Mg Ba Mg Mg", "tags": "001111010100100111101010100001111000001110011111100001000101111000001001212112212111211222221112121212211222212222211212111111122121111222211212111111111111111111111111", "positions_angstrom": [[3.792, 8.636, 7.675], [7.759, 6.128, 5.942], [8.342, 10.232, 10.535], [3.918, 6.47, 12.052], [10.531, 8.759, 8.972], [2.063, 9.887, 11.069], [2.529, 9.743, 5.746], [4.078, 5.011, 9.839], [0.84, 8.974, 7.55], [9.774, 7.345, 8.979], [9.82, 1.981, 8.078], [0.315, 0.647, 6.058], [1.178, 8.845, 10.182], [5.934, 2.507, 5.652], [5.158, 8.145, 8.417], [7.276, 8.521, 12.623], [10.068, 1.221, 14.774], [3.147, 1.353, 9.01], [7.346, 9.748, 13.688], [5.305, 6.587, 8.034], [10.818, 8.586, 15.768], [7.894, 6.068, 7.553], [3.095, 3.981, 10.705], [7.062, 10.428, 5.606], [6.022, 2.59, 10.127], [6.581, 5.103, 5.494], [7.075, 1.338, 7.804], [5.059, 8.904, 5.369], [7.426, 7.683, 5.533], [4.911, 8.148, 10.008], [5.645, 8.478, 12.35], [6.856, 0.187, 9.984], [5.606, 2.646, 11.735], [0.003, 4.905, 6.081], [1.467, 10.311, 6.831], [2.9, 5.617, 5.875], [6.392, 8.9, 7.674], [5.436, 4.038, 5.96], [4.119, 3.342, 11.787], [3.204, 8.987, 11.923], [8.984, 0.66, 11.688], [0.161, 3.307, 5.928], [8.515, 2.015, 5.755], [6.731, 3.578, 12.375], [9.954, 5.707, 15.222], [10.734, 8.652, 14.146], [2.682, 2.791, 9.607], [10.624, 1.08, 16.291], [6.131, 1.355, 9.078], [7.073, 1.446, 6.186], [10.377, 5.223, 7.68], [4.625, 1.343, 8.384], [3.629, 8.592, 6.04], [8.802, 5.039, 9.835], [6.535, 8.962, 6.035], [9.963, 1.967, 6.458], [4.356, 5.309, 8.299], [5.52, 1.268, 12.517], [9.2, 5.596, 5.36], [6.313, 9.577, 15.021], [3.123, 0.267, 10.212], [4.354, 7.859, 11.52], [9.416, 9.891, 9.345], [1.372, 5.433, 5.407], [4.016, 4.548, 5.288], [2.956, 5.472, 7.501], [5.168, 4.098, 7.575], [2.117, 0.875, 7.905], [9.43, 0.929, 17.426], [3.246, 7.139, 5.468], [9.157, 5.873, 8.533], [8.021, 8.763, 11.227], [5.084, 7.117, 24.316], [4.013, 0.846, 18.933], [1.587, 9.931, 24.272], [5.091, 2.472, 18.853], [5.159, 9.226, 20.531], [1.586, 3.311, 22.782], [5.087, 8.563, 22.794], [10.286, 3.478, 18.661], [6.838, 4.726, 22.3], [3.188, 4.997, 20.129], [5.103, 3.467, 20.674], [6.701, 1.219, 19.028], [5.085, 3.31, 22.784], [6.649, 8.11, 15.576], [1.472, 0.699, 19.805], [6.838, 9.976, 22.31], [1.585, 4.676, 24.256], [8.584, 9.93, 24.271], [8.588, 4.677, 24.257], [3.336, 4.725, 22.301], [8.558, 3.543, 20.615], [7.71, 6.176, 17.271], [3.21, 9.957, 20.113], [8.583, 1.873, 24.312], [8.415, 6.097, 20.102], [8.583, 7.117, 24.315], [1.293, 2.083, 16.81], [6.835, 5.972, 23.886], [8.759, 7.416, 18.626], [5.084, 1.871, 24.315], [1.586, 8.564, 22.797], [8.222, 6.639, 15.149], [8.485, 2.409, 18.738], [3.336, 2.196, 22.499], [10.336, 7.45, 22.505], [8.586, 8.564, 22.795], [10.334, 9.976, 22.315], [6.726, 4.993, 20.322], [6.835, 7.45, 22.504], [3.335, 9.977, 22.312], [10.335, 5.971, 23.887], [10.334, 0.729, 23.896], [3.335, 5.972, 23.886], [6.784, 3.838, 18.699], [10.34, 4.855, 20.164], [1.586, 1.873, 24.311], [10.428, 10.016, 20.228], [6.835, 0.725, 23.893], [1.382, 7.582, 16.462], [1.552, 7.391, 18.543], [3.237, 3.49, 18.73], [2.934, 5.966, 18.247], [1.524, 3.614, 20.66], [5.057, 2.932, 16.879], [8.878, 0.774, 20.053], [10.335, 2.198, 22.501], [5.09, 9.929, 24.268], [7.35, 8.944, 18.454], [5.087, 4.676, 24.257], [8.6, 8.742, 20.679], [2.977, 8.868, 18.462], [1.6, 8.753, 20.704], [7.061, 10.037, 20.148], [10.336, 4.725, 22.299], [6.834, 2.197, 22.5], [8.584, 3.312, 22.782], [3.336, 7.451, 22.504], [5.07, 5.999, 19.994], [6.567, 4.469, 16.643], [3.336, 0.727, 23.894], [9.264, 8.333, 16.339], [1.586, 7.117, 24.316], [8.356, 3.277, 16.824], [7.854, 7.137, 13.177], [3.366, 0.43, 16.471], [6.726, 5.611, 11.087], [9.852, 4.641, 16.901], [7.262, 4.931, 14.882], [1.491, 6.135, 20.308], [0.844, 10.08, 16.284], [4.959, 5.561, 16.418], [4.746, 9.773, 14.658], [6.778, 0.256, 16.0], [1.515, 2.444, 18.906], [10.357, 8.681, 18.721], [10.261, 2.844, 10.194], [10.33, 6.057, 18.334], [5.108, 7.617, 17.731], [3.579, 4.489, 17.086], [1.751, 4.542, 11.324], [7.716, 2.174, 14.238], [1.318, 0.274, 12.124], [8.205, 9.947, 16.988], [1.443, 6.346, 13.17], [4.554, 10.232, 12.817], [10.282, -0.035, 13.218]]}, "run_times": ["melt and quench of 2 cells with the learned potential PET-MAD, 64 runs (168 atoms): 2,081 to 5,093 s each on 4 vCPUs (AMD EPYC, Intel Xeon).", "r²SCAN relaxation, 127 runs (168 atoms): 87 to 958 s each on 16 vCPUs (AMD EPYC, Intel Xeon).", "HSE06 single point, 4 runs (168 atoms): 447 to 773 s each on 16 vCPUs (AMD EPYC, Intel Xeon)."]}